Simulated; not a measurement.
{"formula": "MnFe2Ru", "space_group": "I4/mmm", "property": "electric field gradients and quadrupole couplings", "method": {"name": "r²SCAN", "program": "dft", "known_error": "In our tests on 74 crystals, none a known magnet or with a U, 83 quadrupole couplings lay typically 10% from the measured ones, but small ones can be far off, and in four salts with nearly degenerate d orbitals Fe's Mössbauer splittings were mostly 1.6 to 3 times too large."}, "notes": ["The gradients are for atoms at rest. Vzz is the tensor's principal value of largest size. A coupling is the size of eQVzz/h, for the isotope's tabulated quadrupole moment Q (Stone, IAEA, INDC(NDS)-0833, 2021).", "The gradients are those of the magnetic state, whose order, uneven filling of the orbitals or slight distortion can give a site a gradient or an asymmetry that the structure's symmetry forbids. Where it makes a site's atoms differ, the largest is given. An NQR line leaves out the hyperfine field of that order, which would split it.", "The remaining notes are on the crystal's structure and ground state.", "r²SCAN puts the magnetic metals Cr, Fe and Co too low in energy beside many of their compounds, so one that has been made can seem unstable, most of all where that element is among its competing phases.", "r²SCAN can give a metal moments that are too large, or that the real one lacks, and can choose the wrong order."], "caution": "Some of these results are doubtful; see the notes after them.", "values": {"sites": {"Mn": {"Vzz_1e21_V_per_m2": 2.25, "asymmetry": 0.0, "Vzz_axis": "along c", "isotope": "55Mn", "quadrupole_coupling_size_MHz": 18.0, "highest_NQR_line_MHz": 5.4}, "Fe": {"Vzz_1e21_V_per_m2": 2.32, "asymmetry": 0.0}, "Ru": {"Vzz_1e21_V_per_m2": -6.07, "asymmetry": 0.0, "isotope": "101Ru", "quadrupole_coupling_size_MHz": 67.6, "highest_NQR_line_MHz": 20.3}}}, "structure": {"cell": {"a": 3.683, "c": 7.547}, "sites": [["Mn", "2a", 0, 0, 0], ["Fe", "4d", 0, 0.5, 0.25], ["Ru", "2b", 0, 0, 0.5]], "relaxed_in": "r²SCAN", "starting_structure": "a calculated one from the Alexandria database"}, "ground_state": {"method": "r²SCAN", "program": "dft", "energy_above_hull_meV_per_atom": 107, "magnetic_order": "ferrimagnetic"}, "notes_on_the_results": {"notes": ["By Löwdin's projections, Mn's d orbitals hold 5.58 electrons, and dxy + dx²−y² − (dxz + dyz)/2 − dz² is −0.02, with z along the axis of Vzz. These counts move charge from anions to cations, so they compare only between sites with like neighbours, and to about 0.03 electron. A positive imbalance makes Vzz more positive, but uneven p orbitals, which aren't counted, often outweigh it.", "At Fe and Ru, a coarser mesh of k-points may change the gradient by up to a quarter, or by 0.04 × 10²¹ V/m² where it is small."]}, "run_times": {"this_property": ["r²SCAN single point with electric field gradients, 2 runs (4 atoms, spin-polarised): 33 s (7,776 k-points) and 78 s (21,296 k-points) on 16 vCPUs (AMD EPYC).", "r²SCAN single point (4 atoms, 3,888 k-points, spin-polarised): 68 s on 4 vCPUs (AMD EPYC).", "Together these used 34 vCPU-minutes."]}}